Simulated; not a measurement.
{"formula": "La2Mg3Co2", "space_group": "C2/m", "property": "plasma frequency and Fermi velocity", "method": {"name": "r²SCAN", "program": "The DFT code and BoltzTraP2 26.3.1", "known_error": "In our tests on 28 metals, its plasma frequencies missed the measured ones by 13% in the median and were mostly too high, most of all in the magnets Fe and FeSn, at 1.7 and 2.6 times the measured."}, "notes": ["BoltzTraP2 interpolated the bands from 2692 irreducible k-points. The sums over the Fermi surface are at 300 K, without spin–orbit coupling, averaged over magnetic domains. The plasma frequency is Drude's, unscreened. All electrons are taken to have one mean free path λ, which isn't calculated. Correlations that make electrons heavier are left out.", "These are the figures of the magnetic order that is given, and can change much with that order.", "The remaining notes are on the crystal's structure and ground state.", "r²SCAN puts the magnetic metals Cr, Fe and Co too low in energy beside many of their compounds, so one that has been made can seem unstable, most of all where that element is among its competing phases.", "r²SCAN can give a metal moments that are too large, or that the real one lacks, and can choose the wrong order."], "values": {"plasma_frequency_eV": 2.06, "rms_fermi_velocity_1e5_m_per_s": 2.7, "resistivity_times_mean_free_path_1e-16_ohm_m2": 34.3, "lowest_plasma_frequency_eV": 1.82, "highest_plasma_frequency_eV": 2.18, "resistivity_times_mean_free_path_along_best_axis_1e-16_ohm_m2": 30.2, "resistivity_times_mean_free_path_along_worst_axis_1e-16_ohm_m2": 41.7}, "structure": {"cell": {"a": 10.419, "b": 4.33, "c": 7.346, "beta": 97.01}, "sites": [["La", "4i", 0.3689, 0, 0.6396], ["Mg", "2a", 0, 0, 0], ["Mg", "4i", 0.3278, 0, 0.1381], ["Co", "4i", 0.0661, 0, 0.6307]], "relaxed_in": "r²SCAN", "starting_structure": "a calculated one from the Alexandria database"}, "ground_state": {"method": "r²SCAN", "program": "dft", "energy_above_hull_meV_per_atom": 109, "magnetic_order": "antiferromagnetic"}, "notes_on_the_results": {"notes": ["The plasma frequency is 2.18 eV at 15° from c, 2.15 along b and 1.82 at 15° from the normal to the bc plane, with a root mean square of 2.06. On their own k-mesh, these sums have 0.52 states per eV and atom at the Fermi level.", "The resistivity times λ is 30.2 × 10⁻¹⁶ Ω m² at 11° from c, 32.8 along b and 41.7 at 11° from the normal to the bc plane, with a harmonic mean of 34.3."]}, "run_times": {"this_property": ["r²SCAN single point with band energies, 12 runs (14 atoms, 320 k-points, spin-polarised): from 57 s (bands at 122 k-points) to 1.8 min (bands at 539 k-points) on 16 vCPUs (AMD EPYC), summing to 17 min.", "BoltzTraP2, band interpolation and Boltzmann transport, 4 runs (14 atoms): from 5 s (18 bands, 122 irreducible k-points) to 34 s (20 bands, 2,692 irreducible k-points) on 4 vCPUs (AMD EPYC), summing to 49 s.", "Together these used 4.7 vCPU-hours."]}}